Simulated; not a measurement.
{"fragment": "CCC", "formula": "C3", "face": "NbSi₂(10-12)", "about": "Part of a network of reactions for the thermal atomic layer deposition of NbSi2 on itself. The slab was cut from the crystal at rev-vdW-DF2's lattice (a = 4.810, c = 6.607 Å), and is 7.6 Å thick, with its lowest 52% of atoms held and Si outermost. In rev-vdW-DF2 it had the lowest surface energy, by only 1 to 3%, of 24 endings of 6 low-index faces that aren't polar, each in its smallest cell, at chemical potentials midway between those of the film's equilibria with its two neighbouring solids. In rev-vdW-DF2's tests of this slab with Cl, CO and an adatom, a finer k-mesh than the energies' moved an energy of adsorption by up to 0.006 eV (0.5%), a wider cell (where the site was the same) by 0.01 eV (1.0%), and more held layers by 0.03 eV (2.5%), where the percentages are of those energies' mean size.", "method": "Plane-wave PAW DFT. rev-vdW-DF2 made the structures and vibrations, from starts that learned potentials proposed, and r²SCAN+rVV10, optB88-vdW and RPBE are single points on those structures. optB88-vdW is close kin to rev-vdW-DF2, so their agreement shows little, and RPBE has no dispersion, so it binds large fragments too weakly. A star marks what is adsorbed. Each fragment is alone in its cell on a clean face, where a film that grows is crowded and rough. Energies are electronic, with no zero-point energy unless they say so. The slab is Nb27Si60, with its lowest 45 atoms held, in a cell of 1.53 nm² by 22.5 Å, with a dipole correction. Its k-mesh is 2×2 shifted for structures and 3×3 shifted for energies, which are extrapolated from a Gaussian smearing of 0.2 eV. Each energy had a search for lower electronic states. rev-vdW-DF2's also tested for a magnet, and the other methods have spin only where it found one. Free molecules and solids were relaxed in rev-vdW-DF2 too, in cells and meshes of their own, and each method has one cutoff for them and the slab. Atoms count as bonded within 1.22 times the sum of their covalent radii plus 0.1 Å, and hollows of different stacking aren't told apart. Wavenumbers are with the slab held still, so by the reduced mass the stretch of a bond to one of its atoms is too low, by up to about half where that atom is much the lighter.", "search": "The learned potential PET-MAD relaxed 112 starts, which were made by docking it at random sites. It then tried 64 changes to the lowest. Another learned potential relaxed 144 more starts. DFT relaxed 5 of the proposed structures.", "known_errors": ["Against 9 binding energies of H, O and small molecules on Ru, Rh and Ir, derived from measurements, the mean absolute error was 0.33 eV (29% of the mean size) in rev-vdW-DF2, 0.49 (43%) in r²SCAN+rVV10, 0.33 (29%) in optB88-vdW and 0.29 (25%) in RPBE. In rev-vdW-DF2, all of them were too strong. RPBE's error is mostly that of NH₃ and two alkanes, which it binds too weakly or not at all. In rev-vdW-DF2, 7 differences between them of over 0.2 eV (0.61 on average) were 25% off, and 100% had the right sign. So rev-vdW-DF2 missed our pass mark (0.2 eV and 25%, with differences under 50% off and 85% right in sign). Trends between faces are barely tested. No measured case had a halogen, a precursor or a large ligand, or was on Mo or a compound.", "No measured case had B, Si, P, a bare cluster or a C–C scission, and the error in an energy of formation grows with each atom.", "A random 75 early fragments were searched again, about three times as hard and from another seed. In rev-vdW-DF2 that found a state over 0.1 eV lower (3% of a mean formation energy) in 6 of them, by at most 0.8 eV. The larger ones among them had had about 50 to 65 starts on PET-MAD, where later ones have 112."], "first_starts_that_became_something_else_on_PET-MAD": {"cyclo[CCC]*": 5}, "formation_energy_eV": {"reaction": "3 CH4(g) → CCC* + 6 H2(g)", "rev-vdW-DF2": 4.2, "r²SCAN+rVV10": 4.74, "optB88-vdW": 4.13, "RPBE": 5.18, "range": "1.05 eV, 23% of their mean size (0.61 eV without RPBE)", "signs": "agree"}, "formation_energy_per_atom_eV": {"rev-vdW-DF2": 1.4, "r²SCAN+rVV10": 1.58, "optB88-vdW": 1.38, "RPBE": 1.73}, "in_rev-vdW-DF2": {"bonded": "C to 2 Nb and 1 Si; C to 1 Nb; C to 1 Nb and 2 Si", "bonds_to_the_slab_Å": {"C1–Si(s)": [1.89], "C1–Nb(s)": [2.27, 2.42], "C2–Nb(s)": [2.27], "C3–Si(s)": [1.89, 1.99], "C3–Nb(s)": [2.36]}, "own_bonds_Å": {"C1–C2": 1.33, "C2–C3": 1.37}, "bader_charge_e": -2.57, "bader_charges_e": {"C1": -0.92, "C2": -0.4, "C3": -1.25}, "work_function_eV": {"clean": 4.98, "with_it": 4.88}, "d_band_centre_of_the_bonded_atoms_when_clean_eV": 0.6, "largest_move_of_a_slab_atom_Å": 0.91, "wavenumbers_cm-1": "236 363 405 416 479 535 597 1102 1596", "poses_and_their_eV_above_it_on_the_structures_mesh": [["C to 2 Nb and 1 Si; C to 1 Nb; C to 1 Nb and 2 Si", 0.0], ["C to 1 Nb and 1 Si; C to 1 Nb; C to 2 Nb and 1 Si", 0.26], ["C to 1 Nb and 2 Si; C to 1 Nb and 1 Si; C to 2 Nb and 1 Si", 0.27], ["C to 2 Nb and 1 Si; C to 1 Nb; C to 1 Nb and 2 Si", 0.36], ["C to 2 Nb and 1 Si (×2); C to 1 Nb", 0.54]], "structure_Å": "C1 0.00 0.00 0.20; C2 -0.20 1.29 0.44; C3 -0.89 2.46 0.29; Nb(s) -1.15 1.10 -1.62; Nb(s) 1.86 0.02 -1.11; Si(s) -1.31 -1.32 -0.11; Si(s) -0.19 3.96 -0.61; Si(s) -2.87 2.39 0.15"}, "notes_on_the_results": {"doubts": ["It moves an atom of the slab by 0.91 Å, so it doesn't simply lie on the face as that was cut."]}, "run_times": ["a search for a fragment's poses with the learned potential PET-MAD (90 atoms): 338 s on 16 vCPUs (AMD EPYC).", "relaxations with a learned potential, and not DFT (90 atoms): 12 s on one shared H100.", "rev-vdW-DF2 relaxation of a slab, 6 runs (87 to 90 atoms): 33 to 234 s each on 16 vCPUs (AMD EPYC, Intel Xeon).", "rev-vdW-DF2 single point on a slab, with a search for lower electronic states, 3 runs (87 to 90 atoms): 16 to 335 s each on 16 vCPUs (AMD EPYC, Intel Xeon).", "r²SCAN+rVV10 single point on a slab, with a search for lower electronic states, 2 runs (87 to 90 atoms): 100 to 126 s each on 16 vCPUs (AMD EPYC).", "optB88-vdW single point on a slab, with a search for lower electronic states, 2 runs (87 to 90 atoms): 36 to 77 s each on 16 vCPUs (AMD EPYC, Intel Xeon).", "RPBE single point on a slab, with a search for lower electronic states, 2 runs (87 to 90 atoms): 26 to 31 s each on 16 vCPUs (AMD EPYC).", "rev-vdW-DF2 force constants of an adsorbate by finite differences in the DFT code (90 atoms): 221 s on 16 vCPUs (AMD EPYC)."]}